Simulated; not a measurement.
{"formula": "Ag3ReBr2F6", "space_group": "C2/m", "property": "effective masses", "method": {"name": "r²SCAN without spin–orbit coupling or phonons, as the bare bands' conductivity masses, averaged over each edge's carriers at 300 K", "program": "The DFT code and BoltzTraP2 26.3.1"}, "notes": ["A carrier's mass is the harmonic mean over directions.", "The distance to the next band is the least at one k-point, among the states within 0.1 eV of the edge.", "Spin–orbit coupling on its heavy atoms can change the masses markedly.", "The moments are held in their order, which a real crystal may have lost at 300 K. Another order, even of nearly the same energy, can halve or double a heavy mass.", "Values are capped at 50 mₑ. A heavier mass is only rough, and the interpolation's noise can make it far too light.", "The remaining notes are on the crystal's structure and ground state.", "The magnetic orders were compared without spin–orbit coupling, which is strong on Re, and can change which is lowest.", "r²SCAN can choose the wrong magnetic order, or give one to a crystal that really has none."], "caution": "Some of these results are doubtful; see the notes after them.", "structure": {"cell": {"a": 13.75, "b": 7.13, "c": 4.591, "beta": 91.29}, "sites": [["Ag", "2a", 0, 0, 0], ["Ag", "4f", 0.25, 0.25, 0.5], ["Re", "2d", 0, 0.5, 0.5], ["Br", "4i", 0.1849, 0, 0.1354], ["F", "4i", 0.3823, 0, 0.7135], ["F", "8j", 0.0595, 0.311, 0.7309]], "relaxed_in": "r²SCAN", "starting_structure": "a calculated one from the Alexandria database"}, "values": {"electron_mass_mₑ": 12, "electron_masses_by_direction_mₑ": {"along a": 5.5, "along b": 16, "along c": "over 50"}, "electron_density_of_states_mass_mₑ": 7.3, "effective_density_of_conduction_states_at_300_K_per_cm3": 4.9e+20, "distance_to_the_next_conduction_band_of_its_spin_eV": 0.84, "hole_mass_mₑ": 4.0, "hole_masses_by_direction_mₑ": {"along a": 2.5, "along b": 3.0, "normal to the ab plane": "over 50"}, "hole_density_of_states_mass_mₑ": 4.1, "effective_density_of_valence_states_at_300_K_per_cm3": 2.1e+20, "distance_to_the_next_valence_band_of_its_spin_eV": 0.09}, "ground_state": {"method": "r²SCAN", "program": "dft", "energy_above_hull_meV_per_atom": 0, "magnetic_order": "antiferromagnetic", "kind_of_order_is_decided_in_this_method": false}, "notes_on_the_results": {"notes": ["Electrons: 5.47 mₑ along a, 15.7 along b and 140 along c, with a harmonic mean of 11.8. Their density-of-states mass, with all bands and valleys, is 7.27 mₑ. At the edge's own wavevector, the next band of its spin lies 0.88 eV higher. Among the states within 0.1 eV of the edge, that vertical distance falls to about 0.84 eV.", "Holes: 2.52 mₑ along a, 2.95 along b and 72 normal to the ab plane, with a harmonic mean of 4.00. Their density-of-states mass, with all bands and valleys, is 4.07 mₑ. At the edge's own wavevector, the next band of its spin lies 0.13 eV lower. Among the states within 0.1 eV of the edge, that vertical distance falls to about 0.09 eV.", "The gap of these bands, 0.26 eV, is well under HSE06's, 1.42, so their edges may be other states than the real ones, or have other shapes.", "The magnetic cell is twice as large as the crystal's primitive cell. That folds the bands, so the next band can be the same one, brought from another wavevector.", "The remaining notes are on the crystal's structure and ground state.", "The magnetic order is undecided, since the lowest states are too close to rank with confidence.", "The gap depends on the order: in r²SCAN and on the same k-points, another state, with a net moment of 2.0 μB per formula unit, has a gap that is 0.06 eV narrower.", "Without a U, the gap in r²SCAN of a compound with moments on an open d shell can be several times too narrow."], "on_the_method": {"known_error": "We have no test on magnets or on bands as narrow as its electrons' and holes', whose masses depend strongly on the functional, and whose real carriers often hop as small polarons."}}, "run_times": {"this_property": ["r²SCAN single point with band energies, 4 runs (24 atoms, 96 k-points, spin-polarised): from 61 s (bands at 46 k-points) to 4.8 min (bands at 320 k-points) on 16 vCPUs (Intel Xeon), summing to 12 min.", "BoltzTraP2, band interpolation and Boltzmann transport (24 atoms, 10 bands, 184 irreducible k-points): 3 s on 4 vCPUs (AMD EPYC).", "Together these used 3.2 vCPU-hours."]}}